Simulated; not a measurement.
{"formula": "Li4TaNb3O12", "space_group": "R3", "property": "point defect", "of": {"defect": "Mg on Li's site", "site": ["Li", "3a", 0, 0, 0.4984]}, "method": {"name": "HSE06 supercell at one k-point, with the atoms relaxed from where r²SCAN left them after a search in PBEsol, and corrected for its size, with r²SCAN's changes of energy in a larger supercell of 220 atoms", "program": "VASP 6.6.1, with our DFT code for the band gap and the permittivities, and pydefect 0.10.1 for the correction", "known_error": "Twenty donors' levels were 0.13 eV from measured ones on average, but the eight deeper than 0.1 eV were 0.3 off and the worst 1.2; those tests had no larger supercell and no relaxation in the hybrid."}, "notes": ["Only the nearest neighbours are listed, so longer bonds may be left out. An element's sites are numbered in the order in which the structure lists them.", "In such a compound of Nb and Ta, HSE06's gap may be too wide as well as too narrow, and the levels' depths err with it.", "The remaining notes are on the crystal's structure and ground state.", "In a wide-gap oxide of Ti, V, Nb, Ta, Mo or W, the gap in r²SCAN is typically 0 to 15% below the measured edge of absorption, by our tests."], "caution": "Some of these results are doubtful; see the notes after them.", "values": {"host_band_gap_eV": 5.11, "stable_charges": null, "transition_levels": [{"charges": "+1/0", "above_valence_band_eV": null, "below_conduction_band_eV": null}]}, "structure": {"cell": {"a": 5.137, "c": 27.725}, "sites": [["Li", "3a", 0, 0, 0], ["Li", "3a", 0, 0, 0.248], ["Li", "3a", 0, 0, 0.4984], ["Li", "3a", 0, 0, 0.7486], ["Ta", "3a", 0, 0, 0.3573], ["Nb", "3a", 0, 0, 0.1076], ["Nb", "3a", 0, 0, 0.6077], ["Nb", "3a", 0, 0, 0.8577], ["O", "9b", 0.0099, 0.3783, 0.4732], ["O", "9b", 0.0105, 0.6318, 0.723], ["O", "9b", 0.0101, 0.6316, 0.2232], ["O", "9b", 0.0108, 0.3799, 0.9732]], "relaxed_in": "r²SCAN", "starting_structure": "an ordered model of a disordered alloy, made by putting other elements into a structure from the Materials Project or the Crystallography Open Database and relaxing it with the learned potential PET-OMat"}, "ground_state": {"method": "r²SCAN", "program": "our DFT code", "energy_above_hull_meV_per_atom": 1, "magnetic_order": "none"}, "notes_on_the_results": {"notes": ["Charges from +1 to −1 were calculated, in a supercell of 80 atoms whose images lie 10.3 Å apart. There, at one mean-value k-point, away from Γ, VASP relaxed 30 defect structures with PBEsol, and then, with r²SCAN, the best at each charge that the defect held. A relaxation stops, often at its first step in the second functional, once it is predicted to gain under 4 meV more in the first or 8 meV in the second, and that gain is counted. One that runs out of steps may have up to 50 meV left. The size correction (after Kumagai and Oba) uses a static permittivity of 26 to 41 by axis. Each of three sites of Li had its own search through the charges. The numbers here are for the site Li3, on which the defect costs least in r²SCAN, to within 0.05 eV, at a charge of 0. Of the four sites that Li has, only three were calculated.", "VASP then relaxed the perfect cell and two of the defect's structures in HSE06, on the same lattice. The perfect cell's atoms moved by up to 0.02 Å, which gained 0.14 eV, and the defect's structures were given the same moves beforehand. The valence-band top is the perfect cell's highest level, moved by r²SCAN's step from its k-point to the true top. The gap of 5.11 eV is HSE06's by our DFT code on r²SCAN's structure, plus the 0.08 eV by which relaxing widened it at the cell's k-point. These values leave out spin–orbit coupling, which narrows the ground state's gap by 0.05 eV.", "The study in r²SCAN has these doubts. An electron traps itself beside it by 0.58 eV, and in the perfect crystal by 0.44 eV, so the defect hardly binds it, and the energy and levels at a charge of 0 aren't counted. The hybrid started only from its structures, so a level beside a charge of 0 isn't settled here either.", "With r²SCAN, VASP also relaxed the states that are stable or nearly so in a larger supercell, of 220 atoms whose images lie 13.6 Å apart, and corrected them likewise. That changed their energies by 0.00 eV at +1 and 0.00 eV at 0. HSE06 wasn't run in that cell, and its energies at those charges are given the same changes.", "As the Fermi level rises through the gap, the defect's charge seems to go from +1 to 0. (+1/0) isn't settled, and came out 4.44 eV above the valence-band top and 0.67 eV below the conduction-band bottom. No negative state was found to be stable in the gap (but no starting structure put a second electron into the first one's distortion).", "Counting from the valence-band top, the study from r²SCAN's energies, in HSE06's gap of 5.03 eV on r²SCAN's structure, has (+1/0) at 4.45 eV. That study's energy at a charge of 0 isn't plain r²SCAN's, whose self-interaction tends to spread a carrier. The trapped electron's energy is taken from its orbital, as calculated in the same structure without that carrier. Not all of that study's levels are settled.", "At a charge of +1, it has 6 O at 2.03 to 2.15 Å, where Li had 6 O at 2.05 to 2.27 Å. At a charge of 0, with one unpaired electron and 55% of the atoms' spin on one Nb, it has 6 O at 2.03 to 2.17 Å, where Li had 6 O at 2.05 to 2.27 Å.", "The defect's own relaxation in HSE06 gained 0.01 eV at +1 and 0.01 eV at 0. With self-interaction taken out, the study in r²SCAN traps an electron 0.58 eV from the conduction-band bottom, at a charge of 0. Methods can differ by half an eV or more on such a carrier, even on one structure.", "The following capture's numbers are only for information, and aren't settled, since its level isn't. At a charge of 0 the defect can capture a hole from the valence-band top, which frees 4.44 eV. The atoms then move, by 1.6 amu^½ Å in mass-weighted distance, and give 0.70 eV to phonons, so the emission peaks at 3.74 eV. Of that relaxation, 0.30 eV is the correction for the cell's size, mostly for the ions' polarisation beyond it. The motion and its forces are only those within the cell. By the forces that set off that motion, the phonons' mean energy is 87 meV, and so the Huang–Rhys factor is 8.0. That makes the band 0.58 eV wide at half its height in the cold, and 0.60 eV at 300 K. The two states' parabolas cross 5.0 eV up, which is the classical barrier to capture without light. Any error in HSE06's gap passes into these energies.", "At a charge of −1 the extra electrons spread widely from each of the search's usual starting structures that settled in PBEsol, whose conduction band lies too low. So four distorted starting structures were relaxed again at a k-point where that band lies 0.13 eV higher. None gave a settled structure with those electrons localised in the gap. A DX centre isn't ruled out.", "The levels on the other sites are only for information, and are from r²SCAN's energies in the first supercell, counted from HSE06's valence-band top. On Li1 it costs 0.05 eV more in mid-gap, and has (+1/0) at 4.49 eV. On Li2 it costs 0.07 eV more in mid-gap, and has (+1/0) at 4.47 eV."]}, "run_times": {"this_property": ["Our DFT code, r²SCAN single point (20 atoms, 49 k-points): 5 s on 4 vCPUs (AMD EPYC 9R45).", "Our DFT code, HSE06 single point with band energies (20 atoms, 32 k-points, bands at 6 k-points): 65 s on 16 vCPUs (AMD EPYC).", "Our DFT code, r²SCAN single point with band energies (20 atoms, 108 k-points, bands at 4 k-points): 17 s on 4 vCPUs (AMD EPYC).", "Our DFT code, r²SCAN DFPT Γ-point phonons, permittivity and Born charges with their ground state (20 atoms, 49 k-points, further k-points of its own for the field's response): 37 s on 16 vCPUs (AMD EPYC).", "pydefect, finite-size charge corrections, 49 runs: 2 to 3 s each on 4 vCPUs, summing to 1.8 min.", "Its runs, timed or not, include those on the perfect crystal, and the semilocal search for the defect's structures."]}}